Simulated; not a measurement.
{"title": "On YF₃(010), one Y atom takes 2 C₂H₅ in exchange for the surface's halide", "sort": "ligand exchange", "process": "A model of a step in thermal atomic layer etching. Materials and reagents are varied systematically, so this pair needn't be a known or workable etch.", "surface": "YF₃(010). The reacting atom is one of the top Y atoms, chosen for its low coordination. It starts with 8 F as neighbours, of which no F is terminal.", "notation": "Each energy is that of its equation's right side less the left, so it's negative where energy is released. What isn't in square brackets is a gas.", "series": [{"series": "On fluorides and fluorinated surfaces, a metal atom takes 2 C₂H₅ in exchange for the surface's halide", "what_changes": "the surface", "here": "YF₃(010)"}, {"series": "On YF₃(010), one Y atom takes 2 of an anionic ligand in exchange for the surface's halide", "what_changes": "the ligand", "here": "C₂H₅"}, {"series": "On YF₃(010), one Y atom takes one C₂H₅ after another", "what_changes": "their number", "here": 2}], "method": {"slab": "The slab was cut from the crystal, at r²SCAN+rVV10's lattice, as a stoichiometric and nonpolar one whose ending the learned potential PET-MAD chose. Both its sides were relaxed in r²SCAN+rVV10 before its lowest atoms were held. For this record DFT relaxed all but the 36 held atoms of the slab's 144 (Y₃₆F₁₀₈), in a periodic cell of 13.02 by 13.46 Å at 71° (1.66 nm²) that is 30 Å high.", "dft": "Plane-wave PAW DFT in our DFT code, with a cutoff of 570 eV (around which the plane waves fade out), the Γ point alone, Gaussian smearing of 0.02 eV and a dipole correction. Each gas is one molecule in a box, at the same cutoff. Structures were converged on r²SCAN+rVV10's own forces, to 0.03 eV/Å unless a doubt says otherwise, by our optimiser, in which a learned potential only chooses the next point. Each energy is then a single point with a search for lower electronic states, magnetic ones included. The values in HSE06-D3(BJ), rev-vdW-DF2, RPBE and ωB97M-V are such single points on r²SCAN+rVV10's structures, and not those methods' own minima or saddles. RPBE has no dispersion term, so can put a state that dispersion binds, as it does a large adsorbed molecule, far too high.", "search": "Each changed surface was searched with the potential PET-MAD-S 1.6, learned from r²SCAN without spin, with D3(BJ) added, in 144 to 480 relaxations from random starts, short hot dynamics, ligands placed anew and hops of anions. Only forms in which every ligand is whole and bonded to the reacting atom, and no other metal atom has moved by over 1.6 Å, were counted. Those counts include a deeper search, from new starts and with more moves of anions, for the surface with 2 C₂H₅ on its Y atom and 2 F fewer and the surface without its Y atom and 3 F. The vacancy was also searched without the limit on moves, which gained 0.1 eV at most. Molecules' shapes and spins were searched with the learned potential OrbMol-v2. DFT relaxed the lowest one or few of each, and its own lowest is given. A lower form may exist.", "crystal": "The bulk crystal is YF₃ in the space group Pnma, relaxed in r²SCAN+rVV10, with a 4×3×5 mesh of k-points."}, "known_errors": ["This sort missed our check against the temperatures at which chlorosilanes and TiCl₄ begin to etch fluoride powders, which tests only an order. Over 17 cases, the energy of an atom's whole removal from one flat face in r²SCAN+rVV10 put 28 of 38 like pairs (74%) in the measured order, where the mark was 75% and chance gives 50%. Those cases rest on seven slabs, and no other ligand or sort of surface was tested.", "A search with twice the effort and another seed led DFT to a form of one of the changed surfaces over 0.1 eV lower in 11 of 46 repeated cases (by up to 1.33 eV). Those repeats were made without any deeper search. On halides, slabs with 1.5 to 2.1 times the atoms changed 12 cases' energies by 0.076 eV on average (2.1% of their mean size), and by at most 0.22. VASP, on the same structures and where it found the same total moments, changed 26 cases' energies by 0.035 eV on average (1.3% of their mean size), and by at most 0.18. A finer k-mesh changed 24 cases' energies by 0.007 eV on average (0.2% of their mean size), and by at most 0.08.", "With two or more ligands on the atom, one search alone can miss a far lower form. ", "Molecules and crystals passed our check of the changes between like cases, against measured or tabulated enthalpies, which include the vibrations that these energies lack. r²SCAN+rVV10's mean errors, with their shares of the enthalpies' mean size, were 0.17 eV (5%) for 19 sublimations of halides, 0.10 eV (9%) for 13 gaseous dimers and adducts, 0.31 eV (33%) for 9 gas reactions that each exchange two to four F for Cl (half of it from InF₃ alone) and 0.33 eV (35%) for 4 reactions that form gaseous acetylacetonates. In the first two groups its values mostly lie above the enthalpies. On r²SCAN+rVV10's structures the four shares were 4, 8, 50 and 52% in HSE06-D3(BJ); 11, 10, 39 and 46% in rev-vdW-DF2; 43, 42, 41 and 53% in RPBE; 4, 5, 35 and 24% in ωB97M-V.", "Energies are electronic ones, extrapolated to no smearing, with no zero-point, thermal or entropy terms and no spin–orbit coupling. They hold for this slab and coverage, and the slab's size wasn't varied for this case.", "These are differences between minima. No barrier was calculated, nor any decomposition of the ligands, and each gas is the one written molecule, though some would condense or form larger ones."], "values": [{"quantity": "energy to take up the last ligand from its acid", "definition": "[the surface with 1 C₂H₅ on its Y atom and 1 F fewer] + C₂H₆ → [the surface with 2 C₂H₅ on its Y atom and 2 F fewer] + HF", "eV": {"r²SCAN+rVV10": 3.04, "HSE06-D3(BJ)": 2.9, "rev-vdW-DF2": 2.97, "RPBE": 3.38, "ωB97M-V": 2.99}, "agreement": "The 4 methods with dispersion agree on the sign, and span 0.14 eV, or 5% of r²SCAN+rVV10's value. RPBE, without dispersion, has the same sign as r²SCAN+rVV10."}, {"quantity": "energy for the atom to leave with its ligands", "definition": "[the surface with 2 C₂H₅ on its Y atom and 2 F fewer] → [the surface without its Y atom and 3 F] + YF(C₂H₅)₂", "eV": {"r²SCAN+rVV10": 6.04, "HSE06-D3(BJ)": 5.56, "rev-vdW-DF2": 5.13, "RPBE": 2.42, "ωB97M-V": 6.22}, "agreement": "The 4 methods with dispersion agree on the sign, and span 1.09 eV, or 18% of r²SCAN+rVV10's value. RPBE, without dispersion, has the same sign as r²SCAN+rVV10."}, {"quantity": "energy for the atom to leave as its plain halide", "definition": "[the starting surface] → [the surface without its Y atom and 3 F] + YF₃", "eV": {"r²SCAN+rVV10": 6.57, "HSE06-D3(BJ)": 5.97, "rev-vdW-DF2": 5.6, "RPBE": 3.51, "ωB97M-V": 6.66}, "agreement": "The 4 methods with dispersion agree on the sign, and span 1.06 eV, or 16% of r²SCAN+rVV10's value. RPBE, without dispersion, has the same sign as r²SCAN+rVV10."}, {"quantity": "energy of the whole removal from this site", "definition": "[the starting surface] + 2 C₂H₆ → [the surface without its Y atom and 3 F] + YF(C₂H₅)₂ + 2 HF", "eV": {"r²SCAN+rVV10": 11.98, "HSE06-D3(BJ)": 11.22, "rev-vdW-DF2": 10.93, "RPBE": 8.96, "ωB97M-V": 12.09}, "agreement": "The 4 methods with dispersion agree on the sign, and span 1.16 eV, or 10% of r²SCAN+rVV10's value. RPBE, without dispersion, has the same sign as r²SCAN+rVV10."}, {"quantity": "energy of the whole removal from the bulk crystal", "definition": "[one Y atom's share of the bulk crystal] + 2 C₂H₆ → YF(C₂H₅)₂ + 2 HF", "eV": {"r²SCAN+rVV10": 10.23, "HSE06-D3(BJ)": 9.75, "rev-vdW-DF2": 9.45, "RPBE": 8.07, "ωB97M-V": 10.25}, "agreement": "The 4 methods with dispersion agree on the sign, and span 0.80 eV, or 8% of r²SCAN+rVV10's value. RPBE, without dispersion, has the same sign as r²SCAN+rVV10."}], "notes": ["In the search for the surface with 2 C₂H₅ on its Y atom and 2 F fewer, the learned potential met a form 1.38 eV below its own lowest, in which a ligand broke up or bonded to another atom than a metal's, and which DFT didn't calculate. That potential is unreliable where electrons pass to such a metal: it put a hydride on ZrF₄ 2.2 eV lower with its H moved to an F, which in r²SCAN+rVV10 is 2.7 eV higher.", "With 2 C₂H₅, a form with a ligand on a neighbouring atom may lie lower."], "states": {"about": "All of these are r²SCAN+rVV10's, unless a key names another method. An atom's number is its place in the cell, and a bonded neighbour is any atom within about 1.3 times the sum of the covalent radii. A slab's gap and edges are those of the whole thin slab at its k-points, surface states and underside included, so they aren't the material's own. Where a molecule has no bound empty level, its LUMO is a state of its box. The dipole is the whole cell's, and is positive where its positive end is on top. Numbers differ from state to state. Positions are those of the reacting atom, its ligands and their bonded neighbours, or of the atoms around a vacancy, with the vacuum along +z.", "each": [{"state": "the starting surface", "formula": "Y₃₆F₁₀₈", "bonded_neighbours_Å": {"Y27": "8 F at 2.22 to 2.46"}, "bonds_that_tie_it_to_the_surface_Å": {"Y27": [2.22, 2.22, 2.26, 2.27, 2.28, 2.32, 2.39, 2.46]}, "bader_charges_e": {"Y27": 2.43}, "gap_eV": {"r²SCAN+rVV10": 7.86, "HSE06-D3(BJ)": 9.2}, "band_edges_from_the_vacuum_eV": {"r²SCAN+rVV10": {"highest_filled": -9.48, "lowest_empty": -1.62}, "HSE06-D3(BJ)": {"highest_filled": -10.58, "lowest_empty": -1.39}}, "dipole_e_Å": 0.01, "positions_Å": "Y27 10.50 5.57 14.11; F57 12.57 6.51 14.15; F61 10.30 7.43 12.80; F67 8.23 6.51 14.16; F95 11.31 3.32 14.16; F101 11.38 5.33 11.98; F102 9.23 4.24 12.80; F124 10.25 7.39 15.37; F128 9.29 4.20 15.37"}, {"state": "the surface with 1 C₂H₅ on its Y atom and 1 F fewer", "formula": "Y₃₆C₂H₅F₁₀₇", "other_starts_relaxed_by_dft_lie_higher_by_eV": [0.04, 0.04, 0.07], "bonded_neighbours_Å": {"Y27": "F124 2.24, F102 2.24, F57 2.29, F61 2.31, F101 2.34, F95 2.38, F67 2.48, H150 2.40, C144 2.54, C145 2.87"}, "bonds_that_tie_it_to_the_surface_Å": {"Y27": [2.24, 2.24, 2.29, 2.31, 2.34, 2.38, 2.48]}, "ligands'_bonds_to_metal_atoms_Å": ["C₂H₅: C144–Y27 2.54, C144–Y28 2.59"], "rise_from_its_starting_place_Å": 0.02, "bader_charges_e": {"Y27": 2.35, "C144": -0.49, "sum over the ligands": -0.63}, "gap_eV": {"r²SCAN+rVV10": 4.69, "HSE06-D3(BJ)": 5.5}, "dipole_e_Å": 0.15}, {"state": "the surface with 2 C₂H₅ on its Y atom and 2 F fewer", "formula": "Y₃₆C₄H₁₀F₁₀₆", "other_starts_relaxed_by_dft_lie_higher_by_eV": [0.05, 0.05, 0.17], "bonded_neighbours_Å": {"Y27": "F100 2.24, F122 2.27, F57 2.28, F99 2.33, F126 2.38, F66 2.42, C150 2.63, C143 2.66"}, "bonds_that_tie_it_to_the_surface_Å": {"Y27": [2.24, 2.27, 2.28, 2.33, 2.38, 2.42]}, "ligands'_bonds_to_metal_atoms_Å": ["C₂H₅: C143–Y27 2.66, C143–Y28 2.54, C144–Y28 2.74", "C₂H₅: C150–Y11 2.53, C150–Y27 2.63"], "rise_from_its_starting_place_Å": 0.01, "bader_charges_e": {"Y27": 2.32, "C143": -0.47, "C150": -0.49, "sum over the ligands": -1.27}, "gap_eV": {"r²SCAN+rVV10": 4.61, "HSE06-D3(BJ)": 5.44}, "band_edges_from_the_vacuum_eV": {"r²SCAN+rVV10": {"highest_filled": -5.98, "lowest_empty": -1.37}, "HSE06-D3(BJ)": {"highest_filled": -6.55, "lowest_empty": -1.11}}, "dipole_e_Å": 0.3, "positions_Å": "Y11 9.04 8.75 14.13; Y27 10.47 5.57 14.12; Y28 9.04 2.38 14.14; F57 12.54 6.52 14.18; F66 8.24 6.52 14.12; F99 11.36 5.33 11.98; F100 9.21 4.24 12.83; F122 10.32 7.43 12.83; F126 11.28 3.34 14.19; C143 9.10 4.19 15.93; C144 8.61 2.99 16.77; H145 9.95 4.61 16.49; H146 8.32 4.96 15.99; H147 9.43 2.34 17.07; H148 7.86 2.35 16.27; H149 8.08 3.30 17.68; C150 10.27 7.47 15.93; C151 9.04 7.75 16.80; H152 10.97 8.32 16.03; H153 10.83 6.66 16.42; H154 8.22 8.32 16.32; H155 9.26 8.34 17.70; H156 8.56 6.82 17.11"}, {"state": "C₂H₆", "formula": "C₂H₆", "bonded_neighbours_Å": {"H1": "C2 1.09"}, "bader_charges_e": {"H1": -0.02, "C2": 0.06}}, {"state": "HF", "formula": "HF", "bonded_neighbours_Å": {"H1": "F2 0.92"}, "bader_charges_e": {"H1": 0.72, "F2": -0.72}}, {"state": "the surface without its Y atom and 3 F", "formula": "Y₃₅F₁₀₅", "other_starts_relaxed_by_dft_lie_higher_by_eV": [0.08, 0.15], "bonded_neighbours_Å": {"F100": "Y27 2.15, Y29 2.22", "F60": "Y11 2.14, Y12 2.28", "F99": "Y12 2.16, Y26 2.18", "F124": "Y11 2.20, Y30 2.24", "F93": "Y25 2.17, Y27 2.21", "Y27": "F100 2.15, F96 2.20, F93 2.21, F103 2.22, F107 2.28, F125 2.28, F102 2.41", "Y11": "F60 2.14, F124 2.20, F70 2.23, F121 2.24, F64 2.25, F66 2.28, F57 2.48", "F56": "Y8 2.17, Y34 2.24"}, "gap_eV": {"r²SCAN+rVV10": 7.24, "HSE06-D3(BJ)": 8.47}, "dipole_e_Å": 0.33, "positions_Å": "Y11 9.01 8.77 13.99; Y27 9.16 2.35 14.03; F56 13.67 7.05 15.16; F60 10.40 7.58 12.88; F93 11.24 2.96 14.44; F99 11.41 5.34 11.85; F100 9.31 4.11 12.81; F124 8.19 6.81 14.54"}, {"state": "YF(C₂H₅)₂", "formula": "YC₄H₁₀F", "other_starts_relaxed_by_dft_lie_higher_by_eV": [0.06], "bonded_neighbours_Å": {"Y1": "F2 2.00, H7 2.31, H14 2.32, C10 2.33, C3 2.33, C11 2.72, C4 2.72"}, "bader_charges_e": {"Y1": 2.04, "F2": -0.78, "C3": -0.43, "C10": -0.43}, "homo_lumo_gap_eV": {"r²SCAN+rVV10": 3.35, "HSE06-D3(BJ)": 3.98}, "positions_Å": "Y1 9.49 8.95 8.83; F2 10.46 10.58 8.21; C3 7.26 8.68 8.20; C4 7.76 7.68 7.16; H5 6.69 9.48 7.74; H6 6.64 8.20 8.96; H7 8.83 7.34 7.31; H8 7.76 8.08 6.15; H9 7.23 6.72 7.14; C10 10.05 8.05 10.91; C11 10.85 7.00 10.15; H12 10.68 8.58 11.63; H13 9.21 7.61 11.44; H14 10.61 6.93 9.04; H15 10.68 5.96 10.46; H16 11.92 7.18 10.17"}, {"state": "YF₃", "formula": "YF₃", "bonded_neighbours_Å": {"Y1": "F2 1.99, F4 1.99, F3 1.99"}, "bader_charges_e": {"Y1": 2.32, "F4": -0.77}}]}, "run_times": ["r²SCAN+rVV10 relaxation in our DFT code, with the learned potential PET-MAD choosing the steps, 15 runs (140 to 156 atoms): 48 to 336 s each on 16 vCPUs (AMD EPYC, Intel Xeon).", "r²SCAN+rVV10 single point in our DFT code, with a search for lower electronic states, 15 runs (140 to 156 atoms): 97 to 328 s each on 16 vCPUs (AMD EPYC, Intel Xeon, Intel Xeon 6975P-C).", "search for low forms with the learned potential PET-MAD and D3(BJ), 7 runs (140 to 156 atoms): 1,370 to 5,103 s each on 16 vCPUs (AMD EPYC, Intel Xeon).", "search for low forms with the learned potential PET-MAD and D3(BJ) (144 atoms): 2,673 s on 32 vCPUs (AMD EPYC).", "rev-vdW-DF2 single point in our DFT code, with a search for lower electronic states, 5 runs (140 to 156 atoms): 47 to 141 s each on 16 vCPUs (AMD EPYC, Intel Xeon).", "RPBE single point in our DFT code, with a search for lower electronic states, 5 runs (140 to 156 atoms): 35 to 115 s each on 16 vCPUs (AMD EPYC, Intel Xeon).", "HSE06-D3(BJ) single point in our DFT code, with a search for lower electronic states, 2 runs (140 to 144 atoms): 19 to 22 s each on one H200.", "ωB97M-V single point in our DFT code, with a search for lower electronic states, 2 runs (140 to 144 atoms): 54 s each on one H200.", "HSE06-D3(BJ) single point in our DFT code, with a search for lower electronic states (150 atoms): 1,093 s on 16 vCPUs (Intel Xeon).", "a run of our DFT code that needed more memory (150 atoms): 746 s on 16 vCPUs (AMD EPYC).", "ωB97M-V single point in our DFT code, with a search for lower electronic states, 3 runs (140 to 156 atoms): 56 to 106 s each on one H100.", "HSE06-D3(BJ) single point in our DFT code, with a search for lower electronic states, 2 runs (140 to 156 atoms): 21 to 26 s each on one H100.", "search for a molecule's low forms with the learned potential OrbMol-v2, 4 runs (2 to 16 atoms): 11 to 103 s each on 8 vCPUs (AMD EPYC, Intel Xeon).", "r²SCAN+rVV10 relaxation of a molecule in our DFT code, with the learned potential OrbMol-v2 choosing the steps, 5 runs (2 to 16 atoms): 12 to 61 s each on 16 vCPUs (AMD EPYC, Intel Xeon).", "r²SCAN+rVV10 single point of a molecule in our DFT code, with a search for lower electronic states, 5 runs (2 to 16 atoms): 32 to 127 s each on 8 vCPUs (AMD EPYC, Intel Xeon).", "rev-vdW-DF2 single point of a molecule in our DFT code, with a search for lower electronic states, 4 runs (2 to 16 atoms): 18 to 70 s each on 8 vCPUs (AMD EPYC, Intel Xeon).", "RPBE single point of a molecule in our DFT code, with a search for lower electronic states, 4 runs (2 to 16 atoms): 9 to 36 s each on 8 vCPUs (AMD EPYC, Intel Xeon).", "HSE06-D3(BJ) single point of a molecule in our DFT code, with a search for lower electronic states, 3 runs (2 to 8 atoms): 19 to 25 s each on 8 vCPUs (AMD EPYC).", "ωB97M-V single point of a molecule in our DFT code, with a search for lower electronic states, 3 runs (2 to 8 atoms): 65 to 103 s each on 8 vCPUs (AMD EPYC).", "HSE06-D3(BJ) single point of a molecule in our DFT code, with a search for lower electronic states (16 atoms): 83 s on 16 vCPUs (Intel Xeon Platinum 8488C).", "ωB97M-V single point of a molecule in our DFT code, with a search for lower electronic states (16 atoms): 203 s on 16 vCPUs (Intel Xeon).", "r²SCAN+rVV10 single point of the bulk crystal in our DFT code, with a search for lower electronic states (16 atoms): 11 s on 16 vCPUs (AMD EPYC).", "rev-vdW-DF2 single point of the bulk crystal in our DFT code, with a search for lower electronic states (16 atoms): 7 s on 16 vCPUs (AMD EPYC).", "RPBE single point of the bulk crystal in our DFT code, with a search for lower electronic states (16 atoms): 6 s on 16 vCPUs (AMD EPYC).", "HSE06-D3(BJ) single point of the bulk crystal in our DFT code, with a search for lower electronic states (16 atoms): 19 s on one H100.", "ωB97M-V single point of the bulk crystal in our DFT code, with a search for lower electronic states (16 atoms): 21 s on one H100."]}